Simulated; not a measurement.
{"formula": "ErVO4", "space_group": "I4_1/amd", "property": "relaxed structure and ground state", "method": {"name": "vdW-DF2", "program": "VASP 6.6.1", "in_general": "The crystal is relaxed with density functional theory in VASP, a plane-wave PAW code, using vdW-DF2, a nonlocal van der Waals functional, with spin. DFT starts from a learned potential's guess (PET-MAD or PET-OMat) where that lies near the starting structure, and from the starting structure too where the guess goes far. A few collinear magnetic orders are tried wherever a moment survives, and the relaxation keeps the starting symmetry unless such an order lowers it. All this is at 0 K, for perfectly ordered crystals, without zero-point energy, spin–orbit coupling or a Hubbard U. VASP gives the energies, forces and stresses, and our own optimiser moves the atoms and the cell, with the stress corrected for the finite cutoff.", "caveats": ["Holding 4f in the core can leave false steps in formation energy against La and Lu, which keep it in the valence. We haven't measured them in vdW-DF2. A frozen 4f shell overstates the lanthanides' contraction. In our r²SCAN tests against measured cells, insulators' volumes were typically 2% too large with Pr or Nd and 1 to 2% too small with Dy to Tm, against 0.5% too large with Y, La or Lu.", "Our PAW files hold the 4f electrons of Er in the core, as those of a trivalent ion, so its 4f moments and levels are left out unless a method treats that shell by name."]}, "notes": ["Er is calculated as trivalent, with its 4f electrons held in the core, so their moment and levels are left out.", "Holding 4f in the core can leave false steps in formation energy against La and Lu, which keep it in the valence. We haven't measured them in vdW-DF2. A frozen 4f shell overstates the lanthanides' contraction. In our r²SCAN tests against measured cells, insulators' volumes were typically 2% too large with Pr or Nd and 1 to 2% too small with Dy to Tm, against 0.5% too large with Y, La or Lu."], "structure": {"origin_choice": 2, "cell": {"a": 7.212, "c": 6.407}, "sites": [["Er", "4a", 0, 0.75, 0.125], ["V", "4b", 0, 0.25, 0.375], ["O", "16h", 0, 0.0645, 0.2011]], "relaxed_in": "vdW-DF2", "starting_structure": "a measured one from the Crystallography Open Database", "before_relaxation": {"space_group": "I4_1/amd", "origin_choice": 2, "cell": {"a": 7.098, "c": 6.272}, "sites": [["Er", "4a", 0, 0.75, 0.125], ["V", "4b", 0, 0.25, 0.375], ["O", "16h", 0, 0.063, 0.2]]}}, "values": {"volume_Å3_per_atom": 13.89, "density_g_per_cm3": 5.62, "formation_energy_eV_per_atom": -3.389, "band_gap_eV": 2.72, "least_direct_gap_eV": 2.72, "magnetic_order_without_4f_moments": "none"}, "measured": ["Measured at an unlisted temperature: a = 7.098 Å and c = 6.272 Å (Baglio and Sovers, Journal of Solid State Chemistry 3, 458, 1971; COD 1527109). The relaxed volume is 5.5% larger. In the measured cell, the relaxed fractional coordinates put every atom within 0.02 Å of its measured place."], "notes_on_the_results": {"notes": ["Relaxed ErVO₄: space group I4_1/amd, 12 atoms in the primitive cell, 13.89 Å³ per atom, 5.62 g/cm³", "Neighbours: Er has 8 O (4 at 2.32 and 4 at 2.48 Å) [distorted ErO₈ triangular dodecahedron]. V has 4 O at 1.74 Å [VO₄ tetrahedron, angles 100 to 114°]. O has 1 V at 1.74 Å and 2 Er at 2.32 and 2.48 Å. The shortest Er–V distance is 3.20 Å, Er–Er 3.95 Å and V–V 3.95 Å.", "Formation energy: −3.389 eV per atom, from hcp Er (space group P6_3/mmc), bcc V (space group Im-3m) and O₂ molecules.", "Magnetism: no moments survive from a start with parallel spins. Er's 4f moment is left out, since its 4f electrons are held in the core.", "Band gap (vdW-DF2): 2.72 eV, direct, at Γ."]}, "run_times": {"this_calculation": ["The learned potential PET-OMat, first guess at the structure, which DFT may not use (12 atoms): 9 s on 4 vCPUs (AMD EPYC).", "VASP, vdW-DF2 single point, 2 runs (12 atoms): 50 s (3×3×3 k-mesh, spin-polarised, light settings) and 74 s (5×5×5 k-mesh) on 16 vCPUs.", "The learned potential PET-OMat, finite-difference Hessian to precondition DFT's relaxation (12 atoms): 12 s on 4 vCPUs (AMD EPYC).", "VASP, vdW-DF2 relaxation (12 atoms, 3×3×3 k-mesh, 4 steps): 2.4 min on 16 vCPUs (AMD EPYC).", "VASP, vdW-DF2 single point with band energies (12 atoms, 4×4×4 k-mesh, bands at 64 k-points): 2.2 min on 16 vCPUs (AMD EPYC).", "Together these used 1.8 vCPU-hours."]}}